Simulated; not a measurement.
{"formula": "MgHg4Se5", "space_group": "I-4m2", "property": "lattice thermal conductivity", "of": {"temperature_K": 600}, "method": {"name": "the phonons' Boltzmann equation with three-phonon, four-phonon and isotope scattering but none by electrons, and wave-like tunnelling between branches, on forces from r²SCAN+rVV10", "program": "The DFT code, phono3py 4.13 and FourPhonon 1.3, with our own scripts for the force constants", "known_error": "In our tests near 300 K, some in PBEsol, crystals that were too anharmonic for this method or had imaginary modes came out at 0.3 to 4 times the measured value."}, "notes": ["Mg and Hg are ordered here on sites with like surroundings, over which a real sample may mix them at random. The conductivity is the ordered model's. Scattering by disorder is left out, so the disordered alloy's may be several times lower, above all where it mixes unlike masses.", "An element's sites are numbered in the order in which the structure lists them.", "The supercells' electrons are smeared by 0.2 eV, which weakens any anomaly that comes from the Fermi surface.", "Wavevectors q are in the reciprocal axes of the conventional cell.", "The values leave out spin–orbit coupling."], "caution": "Some of these results are doubtful; see the notes after them.", "values": {"conductivity_W_per_m_K": null}, "structure": {"cell": {"a": 4.322, "c": 30.379}, "sites": [["Mg", "2a", 0, 0, 0], ["Hg", "4e", 0, 0, 0.199], ["Hg", "4e", 0, 0, 0.403], ["Se", "2c", 0, 0.5, 0.25], ["Se", "4f", 0, 0.5, 0.0457], ["Se", "4f", 0, 0.5, 0.6481]], "relaxed_in": "r²SCAN+rVV10", "starting_structure": "a calculated one, made by putting other elements into a structure from the Materials Project or the Crystallography Open Database and relaxing it with the learned potential PET-OMat"}, "ground_state": {"method": "r²SCAN+rVV10", "program": "dft", "energy_above_hull_meV_per_atom": 31, "magnetic_order": "none"}, "notes_on_the_results": {"notes": ["The conductivity isn't settled, since in displacements as large as thermal motion's at 600 K the cubic forces are 38.9% of the harmonic ones, and we trust force constants of the lattice at rest only up to 30%. The fitted force constants give no imaginary phonon.", "Its phonons' widths are on average 45.1% of their frequencies, counting none as over 100%, where we trust this perturbation theory only up to 8%. Without four-phonon scattering, whose calculated rates are unsure once they are so high, the mean width would be 12.9%. The solution itself came to 0.31 W/(m K), as a mean over directions. That and the figures below may be far off, and count as no values. In our tests, crystals that were too anharmonic mostly came out at 0.4 to 0.9 times their measured conductivities, but CuI at 4 times. The force constants were fitted to the forces in 128 randomly displaced supercells, without the long-range forces of Born charges, which need a gap.", "By direction, the solution came to 0.34 W/(m K) in the plane of a and b, and 0.26 along c.", "In r²SCAN+rVV10 the crystal has no gap, or one of under 0.1 eV. Heat that electrons carry, which is most of a good metal's, is left out, and so is their scattering of phonons. In our test, InAs, InSb and black phosphorus, whose calculated gaps are under 0.1 eV, came within 13% of their measured conductivities. Cu, TiC and θ-TaN came within 15% of the lattice's part in published calculations that have that scattering, but W was 4 times as high. Al was about 2 to 3.5 times as high as published even without it. TiN, HfN, TaC and NbC, which were checked for their high values, were 4 to 9 times as high as published lattice parts.", "The heat capacity is 1.45 MJ/(m³ K). In displacements as large as classical thermal motion's, the cubic forces are 39% of the harmonic ones. The strongest bonds set that figure, which says little of a loosely held atom. Over all the modes, most of which carry little heat, the phonons' widths are on average 45.1% of their frequencies, and would be 12.9% without four-phonon scattering. Four-phonon collisions make 56% of the scattering of those that carry the heat.", "Half of the heat is carried by phonons below 69 cm⁻¹, and nine tenths below 115, in a spectrum that reaches 291 and whose widest gap runs from 180 to 258. Half is carried by free paths of over 0.93 nm, in modes that hold 3.3% of the heat capacity. Half is carried by phonons that are faster than 1.6 km/s, and half by those that live longer than 0.66 ps. These medians follow whichever modes still carry the heat, so more scattering can raise them.", "By frequency, in steps of 20 cm⁻¹ from zero, the shares of the heat are 10, 12, 21, 30, 12, 4, 3 and 3%, with 4% above 160. By branch, counted from the lowest at each wavevector, the first 6 carry 3, 2, 2, 1, 1 and 2%, and the other 24 together 88%.", "These are the 8 modes with the largest shares of the heat on this mesh of 1,014 wavevectors, each with its number of equivalent wavevectors, its frequency, speed and lifetime, and their joint share: branch 6 at q = (1/13, 0, 0), ×4, 19 cm⁻¹, 2.9 km/s, 1.1 ps, 1.4%; branch 10 at q = (5/13, 1/13, 1/3), ×16, 57 cm⁻¹, 1.9 km/s, 1.1 ps, 1.3%; branch 10 at q = (5/13, 1/13, 2/3), ×16, 57 cm⁻¹, 2.0 km/s, 1.1 ps, 1.3%; branch 9 at q = (1/13, 0, 1/3), ×8, 23 cm⁻¹, 1.9 km/s, 1.4 ps, 1.2%; branch 10 at q = (4/13, 1/13, 2/3), ×16, 56 cm⁻¹, 2.1 km/s, 0.77 ps, 1.1%; branch 10 at q = (4/13, 1/13, 1/3), ×16, 56 cm⁻¹, 2.1 km/s, 0.76 ps, 1.1%; branch 13 at q = (2/13, 1/13, 1/3), ×16, 79 cm⁻¹, 2.1 km/s, 0.76 ps, 1.0%; branch 9 at q = (1/13, 0, 2/3), ×8, 29 cm⁻¹, 2.5 km/s, 0.86 ps, 1.0%. The modes nearest Γ also stand for the longer waves that the mesh misses, so their shares, and those of the lowest frequencies, depend on the mesh. The four-phonon rates are sampled at random, so the lifetime and share of a mode that is scattered mostly that way can be far off.", "It would be 114% higher without four-phonon scattering, the same with one isotope of each element, and the same by relaxation times. The rise without four-phonon scattering is more than those collisions' share suggests, partly since it rests on modes with little other scattering, which are sampled coarsely. Tunnelling between modes gives 74% of it, or 0.23 W/(m K), which is left out of the shares of the heat above. In grains of 100 nm, whose walls scatter every phonon, it is 0.31 W/(m K), or 100% as much. Of the heat in those grains, tunnelling aside, half is carried below 69 cm⁻¹ and nine tenths below 116, and the lowest three branches carry 7%. With the bulk crystal's tunnelling, the conductivity within such a grain is 0.34 W/(m K) along a, 0.34 along b and 0.26 along c. Tunnelling isn't calculated again for the mean values without four-phonon scattering, with one isotope of each element and in grains, but is held at 0.23 W/(m K).", "By the fitted force constants, the lowest optical mode at Γ is 11 cm⁻¹, moving the atoms mostly perpendicular to c, with 86% of its kinetic energy on Hg (65% on Hg1 and 20% on Hg2) and 14% on Se; and the lowest mode of the waves that double the cell, at q = (1/2, 1/2, 0), is 9 cm⁻¹, moving the atoms mostly along c, with 85% of its kinetic energy on Hg (47% on Hg1 and 38% on Hg2) and 14% on Se. Under 40 cm⁻¹ the fit can be off by tens of cm⁻¹, and can hide a weak instability.", "At 600 K its phonons are strongly damped. Heat then also shifts their frequencies, which is left out, and can change the value by a third or more.", "Its harmonic spectrum, by frozen waves, leaves it unsettled whether any mode is imaginary.", "The remaining notes are on the crystal's structure and ground state.", "The ground state's bands, in r²SCAN+rVV10, touch or overlap only slightly, and that functional can close a real gap."]}, "run_times": {"this_property": ["Drawing of randomly displaced supercells: 2 s on 4 vCPUs (AMD EPYC).", "r²SCAN+rVV10 single point, 132 runs: from 19 s (30 atoms, 24 k-points) to 1.8 min (50 atoms, 24 k-points) on 16 vCPUs (AMD EPYC), summing to 98 min.", "phono3py and FourPhonon, phonon Boltzmann transport with three-phonon scattering and randomly sampled four-phonon processes, after a fit of force constants to given forces (10 atoms, 1,014 three-phonon q-points): 5.1 min on 16 vCPUs (AMD EPYC).", "Together these used 28 vCPU-hours."]}}